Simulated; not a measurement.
{"material": "amorphous SiO₂/largely crystalline HfO₂ with an oxide layer of Ge, at 3.6×10¹⁴ cations/cm²", "family": "thinner and thicker dipole layers between amorphous silica and largely crystalline hafnia", "design": {"dopant": "Ge", "codopant": null, "share": 50, "cations": 4}, "added_cations_1e14_per_cm2": {"Ge": 3.63}, "method": "Learned potentials made this structure. NEP89 quenched the two films, and PET-MAD relaxed them, and then, with every mass set to 25 u, melted the middle of the stack at 5000 K, held it at 3200 K for 4.5 ps, cooled it to 1400 K in 9 ps and then to 100 K, and relaxed it. r²SCAN at 500 eV (PAW, Γ point, dipole correction) then relaxed it for up to 12 steps, towards 0.12 eV/Å. Atoms tagged 0 stayed where the potentials put them, and those tagged 2 moved as one body. The undoped stacks' and crystalline oxides' values were calculated beforehand in the DFT code, with the same PAW files. A threshold shift is the vacuum step of a blank, which is the same stack with a layer of HfO₂, less this stack's. The blank's layer has as many cations as this one. What HSE06 adds to the blank is taken from a blank with eight. No cell was tested for whether bonds still join the silica to the hafnia.", "check_against_measurements": "At this dose the method failed its check. With La, Al and Y, mean shifts from the blank were 0.165 V off, where predicting no shift gives 0.166, though the three came out in the measured order. From the stack with no layer, which wasn't the check's zero, they were 0.05 V off. The measured values were interpolated or scaled from other doses, and the other elements and quantities are unchecked at this one. No measured shift was compared for Ge.", "limits": "There is no silicon channel, gate metal or fixed charge, and the layer was put at the interface by hand. The potentials have no explicit long-range electrostatics. PET-MAD's energies favour large dipoles more than r²SCAN's do, so it probably exaggerates differences between layers. The slab's free faces can set its gap. The melt's height is fixed by an assumed volume for each oxide, which the added thickness mostly repeats.", "note": "This is one small glass. Its step scatters from glass to glass by 0.6 to 1.2 V, depending on the layer, so only the mean of many is a prediction. A state's shares are as the DFT code divides it among the atoms, and another division would give other shares.", "zero_of_the_shifts": "The blank only adds HfO₂ to HfO₂, which should shift nothing, yet its vacuum step lies 0.21 ± 0.05 V from that of the stack with no layer, for an unknown cause. So the zero of these shifts is unsure by about that much, and those from the blank were mostly more negative than the measured ones.", "threshold_shift_of_all_cells_V": {"mean": 0.013, "standard_error": 0.075, "cells": 125, "mean_from_the_stack_with_no_layer": 0.232}, "r2SCAN": {"vacuum_step_hafnia_less_silica_eV": -2.477, "slab_gap_eV": 3.354, "highest_filled_state_shares": {"O": 0.95, "Si": 0.01, "Hf": 0.04, "Ge": 0.0}, "lowest_empty_state_shares": {"O": 0.51, "Si": 0.0, "Hf": 0.2, "Ge": 0.29}, "threshold_shift_V": 0.624, "largest_force_left_eV_per_angstrom": 0.119, "dopants": {"Ge": {"effective_coordination_number": 4.17, "oxygen_bond_angstrom": 1.786, "share_of_its_oxygens_on_Si": 0.24, "share_of_its_oxygens_on_Hf": 0.82}}, "Si_O_Si_bridges": 43, "oxygens_on_one_Si": 10, "O_O_bonds": 0}, "structure_from_the_learned_potentials": {"cell_angstrom": [10.5, 10.5, 28.0], "elements": "O O O O Si O Si O O O O O Si O O Si Si Si O Si Si O O O Si O Si O O Si O O O Si O O O O O Si Si O O Si O O O O O Si Si O O O O O O Si Si O Si O O O Si Si O O Si O O Si O O Hf Hf O O O O O O O O O Hf Hf O Hf O Hf Hf Hf Hf O O Hf O Hf O O O O O O O O Hf Hf O Hf Hf Hf O O O Hf O O O O O O Hf O Hf O O O O O O Hf Hf O O O Hf O O O O Hf Hf O O O Ge O O O Ge O Ge Ge O", "tags": "101100001101111010111001000011101101111100010001011101000000111001010010112112121122211212111222212212111212222211222221211211111212212111122212111111111111", "positions_angstrom": [[4.038, 8.911, 9.453], [8.443, 6.073, 7.881], [6.833, 4.303, 12.708], [4.929, 10.282, 11.586], [9.724, 2.888, 8.362], [2.887, 0.908, 8.067], [4.263, 3.494, 7.034], [10.034, 6.24, 5.871], [0.665, 9.011, 10.268], [0.219, 0.195, 16.841], [4.219, 4.968, 6.368], [10.066, 6.616, 10.204], [3.694, 1.748, 9.212], [4.687, 6.859, 10.824], [0.422, 7.58, 12.524], [7.697, 0.242, 5.892], [2.386, 1.889, 12.138], [8.454, 5.959, 6.248], [8.952, 1.281, 12.309], [3.18, 4.554, 13.78], [4.291, 6.972, 12.41], [3.634, 6.554, 8.229], [2.22, 6.694, 6.065], [0.82, 2.042, 11.762], [1.938, 1.7, 6.98], [7.77, 4.581, 5.657], [6.352, 8.117, 6.151], [4.83, 7.526, 6.007], [7.854, 5.235, 10.293], [5.135, 9.981, 10.045], [9.324, 3.819, 11.87], [3.028, 2.708, 6.278], [8.911, 8.813, 8.986], [9.098, 5.648, 9.321], [8.655, 2.882, 7.175], [9.424, 2.06, 9.779], [5.603, 6.8, 13.358], [3.274, 5.74, 12.697], [3.092, 1.902, 10.685], [9.772, 2.332, 11.372], [7.491, 9.409, 8.535], [9.236, 10.458, 5.448], [0.541, 7.594, 7.966], [9.185, 0.457, 13.666], [6.641, 9.567, 5.419], [3.904, 3.24, 8.627], [10.012, 4.357, 8.997], [6.684, 9.6, 9.894], [6.643, 8.289, 7.734], [3.624, 7.335, 9.675], [8.111, 4.924, 11.879], [3.612, 8.409, 12.771], [7.672, 0.173, 7.526], [8.481, 9.489, 13.536], [0.144, 10.117, 7.733], [0.609, 8.67, 5.564], [5.844, 3.1, 6.863], [0.024, 8.908, 8.814], [0.727, 7.261, 6.365], [7.322, 1.73, 5.34], [0.732, 7.496, 10.953], [2.8, 3.169, 13.053], [2.198, 7.034, 10.415], [1.306, 0.767, 5.808], [0.179, 10.134, 6.103], [4.132, 9.952, 12.937], [0.671, 2.4, 7.781], [8.377, 6.331, 12.612], [3.73, 6.478, 6.632], [7.495, 7.1, 5.606], [5.055, 0.901, 9.277], [7.357, 3.101, 6.246], [10.402, 8.518, 15.487], [2.102, 8.634, 18.221], [7.416, 7.052, 22.232], [0.982, 3.572, 18.475], [2.418, 3.162, 17.038], [8.564, 1.803, 22.66], [7.798, 8.187, 15.596], [8.89, 3.554, 20.847], [4.788, 3.427, 17.284], [10.198, 8.882, 18.949], [3.314, 5.299, 22.658], [0.916, 3.55, 20.654], [0.877, 8.802, 22.613], [1.324, 0.103, 18.597], [8.931, 1.764, 17.225], [8.566, 8.801, 22.66], [6.441, 3.479, 18.433], [6.165, 3.555, 20.648], [6.946, 9.913, 15.134], [3.786, 8.886, 17.037], [9.407, 7.452, 13.847], [7.417, 3.553, 22.234], [3.32, 8.806, 22.656], [6.124, 8.804, 22.601], [4.756, 8.805, 21.127], [9.691, 5.836, 14.925], [10.008, 8.803, 21.138], [3.319, 1.803, 22.656], [8.337, 1.032, 14.985], [3.636, 3.553, 20.839], [7.558, 5.339, 18.36], [2.326, 4.986, 15.07], [10.112, 3.517, 16.961], [3.64, 7.053, 20.847], [4.666, 4.456, 14.566], [4.756, 1.805, 21.127], [7.419, 0.052, 22.233], [0.875, 1.804, 22.615], [10.007, 1.804, 21.139], [2.169, 3.551, 22.237], [6.364, 10.331, 18.532], [7.991, 10.356, 17.188], [8.889, 7.056, 20.842], [6.119, 5.304, 22.604], [2.169, 7.053, 22.238], [6.166, 7.051, 20.646], [0.918, 7.056, 20.653], [7.504, 1.718, 18.726], [3.639, 0.056, 20.84], [2.262, 1.936, 19.169], [5.136, 5.508, 18.948], [2.174, 0.052, 22.239], [3.054, 0.415, 17.43], [8.779, 5.096, 16.473], [2.128, 5.495, 18.035], [5.016, 1.633, 18.942], [5.279, 10.05, 14.077], [0.872, 5.307, 22.605], [7.292, 8.191, 18.392], [8.562, 5.306, 22.657], [4.753, 5.302, 21.129], [3.545, 5.064, 16.631], [6.123, 1.806, 22.6], [5.533, 10.023, 16.702], [10.382, 5.2, 19.15], [0.85, 6.95, 18.588], [4.848, 8.96, 18.98], [8.892, 0.053, 20.848], [0.918, 0.052, 20.658], [6.167, 0.052, 20.647], [9.09, 8.625, 17.13], [10.003, 5.306, 21.133], [7.045, 5.453, 15.484], [4.15, 6.982, 16.616], [0.281, 0.391, 14.052], [3.566, 2.061, 17.89], [10.254, 1.739, 18.891], [7.65, 3.266, 16.809], [2.894, 0.545, 12.944], [0.964, 9.916, 15.342], [9.728, 6.757, 17.388], [6.175, 5.273, 14.028], [6.5, 6.683, 18.848], [2.575, 9.363, 15.409]]}, "structure_after_r2SCAN": {"cell_angstrom": [10.5, 10.5, 28.0], "elements": "O O O O Si O Si O O O O O Si O O Si Si Si O Si Si O O O Si O Si O O Si O O O Si O O O O O Si Si O O Si O O O O O Si Si O O O O O O Si Si O Si O O O Si Si O O Si O O Si O O Hf Hf O O O O O O O O O Hf Hf O Hf O Hf Hf Hf Hf O O Hf O Hf O O O O O O O O Hf Hf O Hf Hf Hf O O O Hf O O O O O O Hf O Hf O O O O O O Hf Hf O O O Hf O O O O Hf Hf O O O Ge O O O Ge O Ge Ge O", "tags": "101100001101111010111001000011101101111100010001011101000000111001010010112112121122211212111222212212111212222211222221211211111212212111122212111111111111", "positions_angstrom": [[4.038, 8.847, 9.489], [8.443, 6.073, 7.881], [6.559, 4.067, 12.496], [4.881, 10.259, 11.556], [9.724, 2.888, 8.362], [2.887, 0.908, 8.067], [4.263, 3.494, 7.034], [10.034, 6.24, 5.871], [0.624, 8.952, 10.296], [0.194, -0.223, 16.597], [4.219, 4.968, 6.368], [9.954, 6.584, 10.198], [3.695, 1.74, 9.2], [4.608, 6.693, 10.818], [0.338, 7.374, 12.496], [7.697, 0.242, 5.892], [2.276, 1.74, 12.072], [8.454, 5.959, 6.248], [8.883, 0.934, 12.154], [2.997, 4.392, 13.721], [4.17, 6.815, 12.386], [3.634, 6.554, 8.229], [2.22, 6.694, 6.065], [0.706, 1.847, 11.71], [1.938, 1.7, 6.98], [7.77, 4.581, 5.657], [6.352, 8.117, 6.151], [4.83, 7.526, 6.007], [7.772, 5.028, 10.17], [5.126, 9.952, 10.022], [9.094, 3.526, 11.857], [3.028, 2.708, 6.278], [8.911, 8.821, 8.986], [9.038, 5.595, 9.306], [8.655, 2.882, 7.175], [9.377, 1.976, 9.703], [5.447, 6.582, 13.377], [3.099, 5.632, 12.701], [3.025, 1.824, 10.65], [9.658, 2.099, 11.31], [7.491, 9.409, 8.535], [9.236, 10.458, 5.448], [0.541, 7.594, 7.966], [9.112, 0.025, 13.455], [6.641, 9.567, 5.419], [3.904, 3.24, 8.627], [10.012, 4.357, 8.997], [6.682, 9.587, 9.9], [6.643, 8.289, 7.734], [3.587, 7.278, 9.68], [7.902, 4.64, 11.744], [3.552, 8.292, 12.661], [7.672, 0.173, 7.526], [8.341, 9.093, 13.33], [0.144, 10.117, 7.733], [0.609, 8.67, 5.564], [5.844, 3.1, 6.863], [0.024, 8.908, 8.814], [0.727, 7.261, 6.365], [7.322, 1.73, 5.34], [0.666, 7.411, 10.924], [2.601, 3.037, 12.976], [2.137, 6.971, 10.379], [1.306, 0.767, 5.808], [0.179, 10.134, 6.103], [4.057, 9.833, 12.854], [0.671, 2.4, 7.781], [8.154, 6.038, 12.497], [3.73, 6.478, 6.632], [7.495, 7.1, 5.606], [5.048, 0.878, 9.264], [7.357, 3.101, 6.246], [10.287, 8.039, 15.371], [1.975, 8.061, 17.984], [7.287, 6.446, 21.99], [0.879, 3.001, 18.239], [2.334, 2.633, 16.817], [8.435, 1.197, 22.418], [7.706, 7.674, 15.328], [8.761, 2.948, 20.605], [4.719, 2.814, 17.03], [10.064, 8.3, 18.71], [3.184, 4.693, 22.416], [0.787, 2.944, 20.412], [0.748, 8.196, 22.371], [1.221, -0.452, 18.363], [8.847, 1.217, 16.974], [8.436, 8.195, 22.418], [6.352, 2.89, 18.194], [6.035, 2.949, 20.406], [6.885, 9.461, 14.934], [3.683, 8.332, 16.824], [9.28, 7.034, 13.725], [7.287, 2.947, 21.992], [3.19, 8.2, 22.414], [5.994, 8.198, 22.359], [4.626, 8.199, 20.885], [9.557, 5.321, 14.678], [9.878, 8.197, 20.896], [3.189, 1.197, 22.414], [8.314, 0.58, 14.818], [3.506, 2.947, 20.597], [7.424, 4.774, 18.156], [2.192, 4.727, 15.067], [10.029, 2.948, 16.712], [3.511, 6.447, 20.605], [4.5, 4.182, 14.442], [4.626, 1.199, 20.885], [7.29, -0.554, 21.991], [0.745, 1.198, 22.373], [9.878, 1.198, 20.897], [2.04, 2.945, 21.995], [6.249, 9.769, 18.303], [7.891, 9.799, 16.944], [8.759, 6.45, 20.6], [5.99, 4.698, 22.362], [2.04, 6.447, 21.996], [6.037, 6.445, 20.404], [0.789, 6.45, 20.411], [7.392, 1.141, 18.483], [3.51, -0.55, 20.598], [2.154, 1.37, 18.933], [4.973, 4.892, 18.688], [2.044, -0.554, 21.997], [2.972, -0.156, 17.229], [8.697, 4.537, 16.221], [2.054, 4.917, 17.925], [4.898, 1.049, 18.72], [5.199, 9.875, 13.998], [0.742, 4.701, 22.363], [7.146, 7.607, 18.159], [8.432, 4.7, 22.415], [4.623, 4.696, 20.887], [3.518, 4.546, 16.542], [5.994, 1.2, 22.358], [5.439, 9.427, 16.505], [10.249, 4.609, 18.905], [0.743, 6.364, 18.35], [4.727, 8.378, 18.765], [8.762, -0.553, 20.606], [0.788, -0.554, 20.416], [6.037, -0.554, 20.405], [8.919, 8.02, 16.955], [9.874, 4.7, 20.891], [6.92, 4.974, 15.343], [4.169, 6.444, 16.522], [0.202, -0.147, 13.81], [3.464, 1.5, 17.647], [10.138, 1.163, 18.672], [7.555, 2.716, 16.578], [2.808, 0.413, 12.896], [0.865, 9.412, 15.13], [9.617, 6.173, 17.147], [6.012, 4.99, 13.897], [6.326, 6.099, 18.586], [2.465, 8.816, 15.206]]}, "run_times": ["melt and quench of 2 cells with the learned potential PET-MAD, 64 runs (156 atoms): 2,518 to 5,607 s each on 4 vCPUs (AMD EPYC, Intel Xeon).", "r²SCAN relaxation, 128 runs (156 atoms): 89 to 1,239 s each on 16 vCPUs (AMD EPYC, Intel Xeon).", "HSE06 single point, 3 runs (156 atoms): 444 to 1,556 s each on 16 vCPUs (AMD EPYC, Intel Xeon)."]}